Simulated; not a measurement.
{"formula": "Sr2YTe3", "space_group": "C2/m", "property": "plasma frequency and Fermi velocity", "method": {"name": "r²SCAN+rVV10", "program": "The DFT code and BoltzTraP2 26.3.1", "known_error": "In our tests on 28 metals, its plasma frequencies missed the measured ones by 13% in the median and were mostly too high, most of all in the magnets Fe and FeSn, at 1.7 and 2.6 times the measured."}, "notes": ["BoltzTraP2 interpolated the bands from 1106 irreducible k-points. The sums over the Fermi surface are at 300 K, without spin–orbit coupling. The plasma frequency is Drude's, unscreened. All electrons are taken to have one mean free path λ, which isn't calculated. Correlations that make electrons heavier are left out."], "structure": {"cell": {"a": 7.884, "b": 13.645, "c": 7.949, "beta": 109.32}, "sites": [["Sr", "2a", 0, 0, 0], ["Sr", "2d", 0, 0.5, 0.5], ["Sr", "4g", 0, 0.3376, 0], ["Y", "4h", 0, 0.167, 0.5], ["Te", "4i", 0.2337, 0, 0.7343], ["Te", "8j", 0.2483, 0.1723, 0.2625]], "relaxed_in": "r²SCAN+rVV10", "starting_structure": "a calculated one from the Alexandria database"}, "values": {"plasma_frequency_eV": 3.14, "rms_fermi_velocity_1e5_m_per_s": 5.86, "resistivity_times_mean_free_path_1e-16_ohm_m2": 29.9, "lowest_plasma_frequency_eV": 2.94, "highest_plasma_frequency_eV": 3.26, "resistivity_times_mean_free_path_along_best_axis_1e-16_ohm_m2": 27.8, "resistivity_times_mean_free_path_along_worst_axis_1e-16_ohm_m2": 33.5}, "ground_state": {"method": "r²SCAN+rVV10", "program": "dft", "energy_above_hull_meV_per_atom": 42, "magnetic_order": "none"}, "notes_on_the_results": {"notes": ["The plasma frequency is 3.26 eV along b, 3.20 at 7° from a and 2.94 at 7° from the normal to the ab plane, with a root mean square of 3.14. On their own k-mesh, these sums have 0.37 states per eV and atom at the Fermi level.", "The resistivity times λ is 27.8 × 10⁻¹⁶ Ω m² along b, 29.0 at 11° from a and 33.5 at 11° from the normal to the ab plane, with a harmonic mean of 29.9."]}, "run_times": {"this_property": ["r²SCAN+rVV10 single point with band energies, 7 runs (12 atoms, 5×5×5 k-mesh): from 16 s (bands at 63 k-points) to 56 s (bands at 1,106 k-points) on 16 vCPUs (AMD EPYC), summing to 3.6 min.", "BoltzTraP2, band interpolation and Boltzmann transport, 4 runs (12 atoms): from 3 s (4 bands, 63 irreducible k-points) to 8 s (5 bands, 1,106 irreducible k-points) on 4 vCPUs (Intel Xeon), summing to 20 s.", "Together these used 60 vCPU-minutes."]}}